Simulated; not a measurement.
{"formula": "RbCrS2", "space_group": "R-3m", "property": "magnetic ordering temperature, exchange couplings and magnons", "method": {"name": "r²SCAN fit to collinear orders' energies, with a classical Monte Carlo", "program": "The DFT code and UppASD 6.0.2", "known_error": "On insulators in our tests, it came within a quarter of the measured ordering temperature for 8 of 17, and was mostly too high."}, "notes": ["These values belong to the calculated collinear order, which may well not be the real one, and another order would have others.", "The couplings are from the energies of collinear orders, with the relaxed crystal held. 14 runs were made, in cells of up to 16 atoms. The k-meshes have 24 to 64 points.", "The model leaves out anisotropy, which can hold a collinear order against a small gain.", "The Curie–Weiss temperature is much rougher than an ordering temperature, and can have the wrong sign where couplings compete.", "A coupling's neighbours are the number of such pairs that an atom of its first site has, on average.", "With the same couplings, quantum spins S would have mean-field and Curie–Weiss temperatures (S + 1)/S times as large as these classical ones.", "For Cr, Mn, Fe and Ni, r²SCAN's couplings are about 1.2 to 2.2 times too strong (judging by Alaei et al., arXiv:2504.15764). Classical spins order too low, which partly hides that in the temperature.", "The remaining notes are on the crystal's structure and ground state.", "r²SCAN can choose the wrong magnetic order, or give one to a crystal that really has none."], "caution": "Some of these results are doubtful; see the notes after them.", "structure": {"cell": {"a": 3.675, "c": 22.179}, "sites": [["Rb", "3a", 0, 0, 0], ["Cr", "3b", 0, 0, 0.5], ["S", "6c", 0, 0, 0.2231]], "relaxed_in": "r²SCAN", "starting_structure": "a calculated one from the Alexandria database"}, "values": {"curie_temperature_K": null, "mean_field_temperature_K": 245, "curie_weiss_temperature_K": 243, "model_keeps_the_order": false, "magnon_bandwidth_meV": null, "mean_spins_with_what_they_induce_μB": {"Cr": 3.0}, "chief_couplings": [{"pair": "Cr–Cr", "distance_Å": 3.68, "neighbours": 6, "J_meV": 11.9}, {"pair": "Cr–Cr", "distance_Å": 7.35, "neighbours": 6, "J_meV": -1.4}, {"pair": "Cr–Cr", "distance_Å": 7.69, "neighbours": 6, "J_meV": -0.04}]}, "ground_state": {"method": "r²SCAN", "program": "dft", "energy_above_hull_meV_per_atom": 0, "magnetic_order": "ferromagnetic", "kind_of_order_is_decided_in_this_method": false}, "notes_on_the_results": {"notes": ["They are fitted to E = −Σ J e·e over pairs of unit vectors, so a positive J favours parallel spins. There are 4 couplings, out to 7.7 Å, which take in those of longer bonds. Of the couplings, 1 is too small to tell from none, and taken as none. The fit misses the energies by 0.08 meV per spin, where those energies span 48 meV per spin.", "All of one atom's couplings add up to: Cr +62.8 meV.", "Cooled in UppASD, the model ends in another collinear order, 0.25 meV per spin below this order. That gain is 0.8% of the cooled state's energy. In that state the Cr–Cr pairs at 7.69 Å that are parallel in this order have a mean cosine of −1.00.", "In a classical Monte Carlo (UppASD) the cooled state orders at 106 K, against 245 K in mean field. Since that state isn't the collinear order that was calculated, only the mean-field figure, which is nearly the same for both, is given as a value. In one direction its order has next to no stiffness, since its layers or chains are hardly coupled or since couplings cancel, and a lone layer or chain of such spins never quite orders. So the Monte Carlo's figure is only an estimate: the temperature at which the order spreads across the finite sample that was simulated, or across one of its layers. Whether and where the real crystal orders would depend on its anisotropy and on quantum fluctuations, which are left out.", "The remaining notes are on the crystal's structure and ground state.", "The magnetic order is undecided, since the lowest states are too close to rank with confidence.", "The gap depends on the order: in r²SCAN and on the same k-points, another state, with opposed spins and no net moment, has a gap that is 0.14 eV wider.", "Without a U, the gap in r²SCAN of a compound with moments on an open d shell can be several times too narrow."]}, "run_times": {"this_property": ["r²SCAN single point, 14 runs (spin-polarised): from 8 s (8 atoms, 64 k-points) to 46 s (16 atoms, 36 k-points) on 4 vCPUs (Intel Xeon), summing to 4.5 min.", "UppASD, classical Heisenberg Monte Carlo temperature scan with the model's ground state (1 spin and 9 couplings per cell, supercells of some thousands of spins): 46 s on 16 vCPUs (AMD EPYC).", "Together these used 30 vCPU-minutes."]}}